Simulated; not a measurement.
{"formula": "GdPt4In", "space_group": "F-43m", "property": "optical response and colour of a metal", "method": {"name": "r²SCAN", "program": "dft", "known_error": "In our tests on 21 metals, its reflectance near 633 nm missed the measured one by 4 percentage points in the median, but by 19 to 28 in copper, TiN and AuAl₂, and in an earlier test by 38 in VN."}, "notes": ["The spectrum is that of independent particles, without local fields or spin–orbit coupling. The free electrons' damping isn't calculated, but taken as 0.1 eV. The transitions between bands are smeared by 0.1 eV, and their lifetimes, which would smooth peaks and dips, are left out.", "A reflectance is a flat surface's at normal incidence, and the colour is that of its mirror reflection in daylight. They and ε are means over polarisations. The film is free-standing and has that mean ε, and the sunlight is AM1.5G. The sphere is far smaller than the wavelength, and a value for a range is a mean over photon energy. The dip is the lowest clear local minimum from 390 to 750 nm, and its place is only rough.", "These are the figures of the magnetic order that is given, and can change much with that order. The plasma energy and colour can be far off if the moments are false. r²SCAN misplaces the f levels of Gd, so the transitions from or to them are unreliable.", "The lowest plasmon is taken as the first energy at which ε₁ rises through zero with an ε₂ under 2, or under 5 if that zero is sharp. The strongest peak of energy loss can lie far higher. Over 8 eV ε₁ often grazes zero, so the plasmon can be many eV wide, and another zero could have counted. Its energy hasn't been tested against measurement.", "The remaining notes are on the crystal's structure and ground state.", "r²SCAN can choose the wrong magnetic order in a metal."], "caution": "The crystal's structure or ground state is in some doubt; see the notes after the results.", "structure": {"cell": {"a": 7.606}, "sites": [["Gd", "4a", 0, 0, 0], ["Pt", "16e", 0.6245, 0.6245, 0.6245], ["In", "4c", 0.25, 0.25, 0.25]], "relaxed_in": "r²SCAN", "starting_structure": "a calculated one from the Materials Project"}, "values": {"unscreened_plasma_energy_of_free_electrons_eV": 3.57, "lowest_plasmon_eV": 13.02, "interband_onset_eV": null, "reflectance_percent": {"450 nm": 56, "550 nm": 60, "633 nm": 55, "650 nm": 55}, "permittivity_at_633_nm": {"ε1": 8.3, "ε2": 28}, "dip_in_reflectance": {"wavelength_nm": 700, "reflectance_percent": 53}, "interband_ε2": {"0.5 eV": 73, "0.75 eV": 39, "1 eV": 27, "1.25 eV": 30, "1.5 eV": 27, "2 eV": 28, "3 eV": 15, "5 eV": 8.9}, "colour_CIELAB": {"L*": 81, "a*": -5, "b*": 3, "C*": 6}, "sunlight_absorbed_by_an_opaque_piece_percent": 42, "daylight_through_a_10_nm_film_percent": 14, "absorption_of_a_small_sphere_in_water_um2_per_um3": {"400 to 700 nm": 12, "700 to 1350 nm": 4.5}, "mean_interband_ε2_from_800_to_2500_nm": 38}, "ground_state": {"method": "r²SCAN", "program": "dft", "energy_above_hull_meV_per_atom": 9, "magnetic_order": "ferromagnetic", "kind_of_order_is_decided_in_this_method": false}, "notes_on_the_results": {"notes": ["The mean ε₁ first rises through zero at 0.40 eV, but with an ε₂ of 73 that is too damped to count as a plasmon. The lowest zero that is sharp, or has little loss, is the plasmon at 13.02 eV.", "Up to 8 eV, the mean ε₂ of the transitions between bands has a local peak of 79 at 0.6 eV. It is already over 1 at 0.3 eV, the lowest energy that is looked at, so no onset is given. A clear window, in which it stays under 1 just above the plasmon, is looked for only where the plasmon lies under 5 eV.", "The absorption of a small sphere of it in water has no strong, clear peak between 0.5 and 5 eV, but rises to 59 μm² per μm³ by 5 eV. The sphere's plasmon needs ε₁ near −3.5 and a small ε₂.", "The remaining notes are on the crystal's structure and ground state.", "The magnetic order is undecided, since the lowest states are too close to rank with confidence."]}, "run_times": {"this_property": ["r²SCAN single point with independent-particle optics (6 atoms, 1,024 k-points, 65 empty bands, spin-polarised): 7.8 min on 4 vCPUs (AMD EPYC)."]}}